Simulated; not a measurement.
{"formula": "CrRh2Au", "space_group": "P4/mmm", "property": "orbital make-up of the electronic states", "method": {"name": "r²SCAN, with Löwdin's projections of the states", "program": "our DFT code", "known_error": "In our tests on 61 crystals, our DFT code and VASP agreed within 0.05 eV on a centre and 1 point on a share nine times in ten, but another choice of orbitals often changes a share by 10 to 60% of itself, and typically moves a centre by 0.1 eV, or by 0.3 for an early metal's d and 0.7 for a metal's p."}, "notes": ["Our DFT code projects the states on free atoms' orbitals, made orthogonal by Löwdin's method, and our own script averages over energy, so counts and shares are approximate.", "A shell's centre is the mean energy of the middle 80% of its filled states, over all its element's atoms, and its marks are the means around their 10% and 90% points. Its count includes its share of the bonds, so a formally empty shell has one too.", "Energies are from the Fermi level, and states are counted down to −12 eV, or −17 for Cr 3d. A shell may have gaps between its marks, so its centre is a mean and needn't be a level. Weight in a distant band can pull a mark far out, and the centre too.", "Densities of states are of both spins, and are converged to about 5%, except beside narrow peaks and in dips. Those at the Fermi level are averaged over about 0.1 eV, so beside a steep edge they take in its tail.", "The rest of the states lies in shells that aren't named, such as most elements' outer s, or in no orbital, as between the atoms. Most metals' empty p shells aren't projected on, so their neighbours' counts and shares take in part of that weight.", "These states are calculated without spin–orbit coupling, which would split Au 5d.", "The remaining notes are on the crystal's structure and ground state.", "r²SCAN puts the magnetic metals Cr, Fe and Co too low in energy beside many of their compounds, so one that has been made can seem unstable, most of all where that element is among its competing phases.", "r²SCAN can give a metal moments that are too large, or that the real one lacks, and can choose the wrong order."], "structure": {"cell": {"a": 2.729, "c": 7.79}, "sites": [["Cr", "1a", 0, 0, 0], ["Rh", "2h", 0.5, 0.5, 0.2247], ["Au", "1b", 0, 0, 0.5]], "relaxed_in": "r²SCAN", "starting_structure": "a calculated one from the Alexandria database"}, "values": {"filled_shells": {"Cr 3d": {"electrons_per_atom": 4.9, "centre_eV": -2.12, "lower_mark_eV": -4.2, "upper_mark_eV": -0.5}, "Rh 4d": {"electrons_per_atom": 8.3, "centre_eV": -2.44, "lower_mark_eV": -4.8, "upper_mark_eV": -0.5}, "Au 5d": {"electrons_per_atom": 9.6, "centre_eV": -4.61, "lower_mark_eV": -6.3, "upper_mark_eV": -2.1}}, "states_at_the_fermi_level_per_eV_per_atom": 0.8, "mean_states_per_eV_per_atom_in_ranges_from_the_fermi_level": {"−1.5 to 0 eV": 1.43, "−0.3 to 0 eV": 1.07, "0 to 0.3 eV": 0.66, "0 to 1.5 eV": 0.68}, "shares_at_the_fermi_level_percent": {"Rh 4d": 60, "Cr 3d": 19, "Au 5d": 6, "the rest": 15}, "states_at_the_fermi_level_per_eV_per_atom_of_its_element": {"Cr 3d": 0.62, "Rh 4d": 0.95, "Au 5d": 0.19}}, "ground_state": {"method": "r²SCAN", "program": "our DFT code", "energy_above_hull_meV_per_atom": 82, "magnetic_order": "antiferromagnetic"}, "notes_on_the_results": {"notes": ["Within 1.5 eV of the Fermi level the density of states, per eV and atom and averaged over about 0.1 eV, is highest (1.78) at −0.60 eV. It stays above half of that from −2.23 to −0.03 eV, which reaches beyond those 1.5 eV. Within 1.5 eV of the Fermi level it is lowest (0.49) at +0.45 eV."]}, "run_times": {"this_property": ["Our DFT code, r²SCAN single point with density of states (8 atoms, 10×10×10 k-mesh, 18×18×18 k-mesh for the density of states, spin-polarised): 77 s on 16 vCPUs (Intel Xeon)."]}}